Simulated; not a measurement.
{"formula": "Ba(OCN)I", "space_group": "Pnma", "property": "electronic permittivity and Born charges", "method": {"name": "HSE06 perturbation theory, with the ions held, on the structure from r²SCAN", "program": "dft", "known_error": "In our tests of HSE06 on 19 crystals without moments, the electronic permittivity was typically 2% from the measured one, and at worst 35% too low."}, "notes": ["The indices and the reflectance, at normal incidence, hold well below the gap and above the vibrations, and the polarisability is by Clausius and Mossotti's relation. A single permittivity is a mean over directions, and the single index and the reflectance follow from the mean electronic permittivity. The principal indices are listed lowest first, and the birefringence is their spread.", "Tensors have x along a and y in the plane of a and b, and a Born tensor is that of the atom at its site's listed position, with a row for each direction of the field.", "The structure's stability wasn't tested in HSE06.", "The values leave out spin–orbit coupling.", "The remaining notes are on the crystal's structure and ground state.", "The gap in r²SCAN is typically 20 to 30% too narrow, by our tests.", "With spin–orbit coupling a gap in r²SCAN is usually too narrow, so it needn't be nearer the real one than the gap without."], "values": {"electronic_permittivity": 3.23, "refractive_index": 1.8, "principal_refractive_indices": [1.749, 1.768, 1.869], "birefringence": 0.119, "reflectance_below_the_gap": 0.081, "electronic_polarisability_Å3_per_formula_unit": 12.1, "electronic_permittivity_tensor": [[3.06, 0, 0], [0, 3.13, 0], [0, 0, 3.49]], "born_charges_e": [{"site": "Ba", "mean": 2.77, "tensor": [[2.64, 0, 0.25], [0, 2.77, 0], [-0.22, 0, 2.91]]}, {"site": "C", "mean": 1.38, "tensor": [[0.74, 0, 1.04], [0, 0.27, 0], [0.98, 0, 3.14]]}, {"site": "O", "mean": -1.48, "tensor": [[-1.18, 0, -0.68], [0, -0.49, 0], [-0.64, 0, -2.77]]}, {"site": "N", "mean": -1.48, "tensor": [[-1.03, 0, -0.45], [0, -1.29, 0], [-0.5, 0, -2.11]]}, {"site": "I", "mean": -1.19, "tensor": [[-1.16, 0, 0.08], [0, -1.26, 0], [0.16, 0, -1.16]]}]}, "structure": {"cell": {"a": 8.58, "b": 4.652, "c": 11.952}, "sites": [["Ba", "4c", 0.2375, 0.25, 0.1517], ["C", "4c", 0.1174, 0.25, 0.4489], ["O", "4c", 0.069, 0.25, 0.3538], ["N", "4c", 0.1627, 0.25, 0.5427], ["I", "4c", 0.0904, 0.25, 0.8567]], "relaxed_in": "r²SCAN", "starting_structure": "a calculated one from the Open Quantum Materials Database"}, "ground_state": {"method": "r²SCAN", "program": "dft", "energy_above_hull_meV_per_atom": 45, "magnetic_order": "none"}, "run_times": {"this_property": ["HSE06 single point (20 atoms, 6 k-points): 13 s on 16 vCPUs (Intel Xeon).", "HSE06 DFPT permittivity and Born charges with their ground state (20 atoms, 6 k-points, further k-points of its own for the field's response): 74 s on 16 vCPUs (AMD EPYC).", "Together these used 23 vCPU-minutes."]}}